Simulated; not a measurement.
{"formula": "Y3SbTe2", "space_group": "Immm", "property": "surface energy and work function", "of": {"face": "(0 1 0)", "termination": "Y3SbTe2, with Y3SbTe2 at 3.08 Å beneath it as cut"}, "method": {"name": "r²SCAN+rVV10 on a slab", "program": "dft", "known_error": "In our r²SCAN tests, work functions were 0.2 eV too low on average and up to 0.7 (37 faces of 16 crystals), and five elements' mean surface energies within 21% of measurement; compounds' are untested."}, "notes": ["The surface stress is rough: in our test on one face of a metal, it went from 0.8 to 1.9 N/m with the mesh and the thickness.", "The cut breaks 7.0 Y–Te (3.08 Å) and 3.5 Y–Sb (3.07 Å) bonds per nm², for the two new faces together.", "The slab is bare and stoichiometric. A learned potential (PET-OMat) chose its cut and starting positions, from which r²SCAN+rVV10 relaxed it. A reconstruction may have been missed, and no other thickness was tried.", "The values leave out spin–orbit coupling."], "values": {"surface_energy_J_per_m2": 0.63, "work_function_eV": 3.13, "tensile_surface_stress_averaged_over_directions_N_per_m": 1.7, "outer_atoms_move_out_from_slab_middle_A": {"Y": -0.2, "Sb": 0.19, "Te": 0.28}}, "structure": {"cell": {"a": 4.353, "b": 6.149, "c": 13.082}, "sites": [["Y", "2a", 0, 0, 0], ["Y", "4i", 0, 0, 0.3407], ["Sb", "2d", 0.5, 0, 0.5], ["Te", "4j", 0.5, 0, 0.1691]], "relaxed_in": "r²SCAN+rVV10", "starting_structure": "a calculated one from the Alexandria database", "slab": {"atoms": 30, "thickness_A": 15.4, "surface_cell": {"a": 4.35, "b": 13.08, "gamma": 90.0}}}, "ground_state": {"method": "r²SCAN+rVV10", "program": "dft", "energy_above_hull_meV_per_atom": 5, "magnetic_order": "none"}, "run_times": {"this_property": ["The learned potential PET-OMat, first guess at the structure, which DFT may not use (6 atoms): 9 s on 4 vCPUs (AMD EPYC).", "The learned potential PET-OMat, screening and relaxations of candidate slabs, 3 runs (at most 112 atoms): from 34 s (1 face) to 2.0 min (14 faces) on 16 vCPUs (AMD EPYC), summing to 3.2 min.", "r²SCAN+rVV10 relaxation in a fixed cell, 2 runs (cell with vacuum): 44 s (12 atoms, 54 k-points, 4 steps) and 86 s (30 atoms, 27 k-points, 6 steps) on 4 vCPUs (Intel Xeon).", "r²SCAN+rVV10 relaxation in a fixed cell, 3 runs (cell with vacuum): from 50 s (18 atoms, 45 k-points, 6 steps) to 3.4 min (36 atoms, 25 k-points, 6 steps) on 16 vCPUs, summing to 6.8 min.", "r²SCAN+rVV10 single point, 4 runs: from 52 s (12 atoms, 117 k-points, cell with vacuum) to 2.1 min (30 atoms, 65 k-points, cell with vacuum) on 4 vCPUs, summing to 6.3 min.", "r²SCAN+rVV10 single point, 5 runs: from 30 s (6 atoms, 1,248 k-points) to 4.0 min (36 atoms, 56 k-points, cell with vacuum) on 16 vCPUs, summing to 8.2 min.", "Together these used 5.4 vCPU-hours.", "These runs were for 5 cuts of its faces together."]}}